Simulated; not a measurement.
{"formula": "C13H10INO4", "space_group": "P-1", "property": "orbital make-up of the electronic states", "method": {"name": "r²SCAN+rVV10, with Löwdin's projections of the states", "program": "our DFT code", "known_error": "In our tests on 61 crystals, our DFT code and VASP agreed within 0.05 eV on a centre and 1 point on a share nine times in ten, but another choice of orbitals often changes a share by 10 to 60% of itself, and typically moves a centre by 0.1 eV, or by 0.3 for an early metal's d and 0.7 for a metal's p."}, "notes": ["Our DFT code projects the states on free atoms' orbitals, made orthogonal by Löwdin's method, and our own script averages over energy, so counts and shares are approximate.", "A shell's centre is the mean energy of the middle 80% of its filled states, over all its element's atoms, and its marks are the means around their 10% and 90% points. Its count includes its share of the bonds, so a formally empty shell has one too.", "What a shell has below the lowest energy that is counted, as in the 2s bands of N, O and F, is left out, so its count can be short.", "Energies are from the valence-band top, and states are counted down to −12 eV. A shell may have gaps between its marks, so its centre is a mean and needn't be a level. Weight in a distant band can pull a mark far out, and the centre too.", "The shares of the highest filled and the lowest empty state are means over any states that are degenerate with them. Those within 0.3 eV can differ, since a flatter band nearby can outweigh that state.", "The rest of the states lies in shells that aren't named, such as most elements' outer s, or in no orbital, as between the atoms.", "These states are calculated without spin–orbit coupling, which would split I 5p.", "The remaining notes are on the crystal's structure and ground state.", "In a crystal of molecules, the gap in r²SCAN+rVV10 was typically 35 to 45% narrower than by G₀W₀ in our tests."], "values": {"filled_shells": {"C 2p": {"electrons_per_atom": 2.6, "centre_eV": -5.26, "lower_mark_eV": -9.5, "upper_mark_eV": -1.5}, "H 1s": {"electrons_per_atom": 0.7, "centre_eV": -5.54, "lower_mark_eV": -9.6, "upper_mark_eV": -3.6}, "O 2p": {"electrons_per_atom": 4.5, "centre_eV": -4.62, "lower_mark_eV": -9.0, "upper_mark_eV": -1.5}, "N 2p": {"electrons_per_atom": 3.6, "centre_eV": -3.85, "lower_mark_eV": -9.3, "upper_mark_eV": -1.0}, "I 5p": {"electrons_per_atom": 4.9, "centre_eV": -1.48, "lower_mark_eV": -4.4, "upper_mark_eV": -0.4}}, "shares_within_0.3_eV_of_the_valence_band_top_percent": {"C 2p": 67, "I 5p": 12, "O 2p": 11, "N 2p": 7, "H 1s": 1, "the rest": 1}, "shares_within_0.3_eV_of_the_conduction_band_bottom_percent": {"C 2p": 83, "O 2p": 11, "H 1s": 2, "N 2p": 1, "the rest": 3}, "shares_of_the_highest_filled_state_percent": {"C 2p": 71, "O 2p": 12, "I 5p": 8, "N 2p": 8, "H 1s": 1, "the rest": 1}, "shares_of_the_lowest_empty_state_percent": {"C 2p": 82, "O 2p": 13, "H 1s": 1, "N 2p": 1, "the rest": 3}}, "structure": {"cell": {"a": 7.525, "b": 7.755, "c": 11.039, "alpha": 85.59, "beta": 81.68, "gamma": 73.69}, "sites": [["C", "2i", 0.0207, 0.4498, 0.2748], ["C", "2i", 0.0617, 0.9322, 0.2438], ["C", "2i", 0.0569, 0.7684, 0.0664], ["C", "2i", 0.1177, 0.5967, 0.8706], ["C", "2i", 0.1286, 0.9911, 0.7527], ["C", "2i", 0.1367, 0.1534, 0.9282], ["C", "2i", 0.1526, 0.4626, 0.3578], ["C", "2i", 0.1539, 0.812, 0.1541], ["C", "2i", 0.1654, 0.6492, 0.9727], ["C", "2i", 0.2283, 0.0335, 0.8378], ["C", "2i", 0.2595, 0.913, 0.5494], ["C", "2i", 0.2604, 0.484, 0.7832], ["C", "2i", 0.3911, 0.7599, 0.4815], ["H", "2i", 0.1034, 0.5926, 0.4005], ["H", "2i", 0.1344, 0.9714, 0.3103], ["H", "2i", 0.1605, 0.3565, 0.4298], ["H", "2i", 0.2123, 0.186, 0.9953], ["H", "2i", 0.2913, 0.447, 0.3074], ["H", "2i", 0.3031, 0.752, 0.1501], ["H", "2i", 0.3126, 0.5955, 0.9827], ["H", "2i", 0.3676, 0.6323, 0.5176], ["H", "2i", 0.3835, 0.7768, 0.3837], ["H", "2i", 0.4675, 0.2415, 0.5041], ["O", "2i", 0.1627, 0.4589, 0.6906], ["O", "2i", 0.1973, 0.064, 0.5102], ["O", "2i", 0.221, 0.8607, 0.6696], ["O", "2i", 0.4264, 0.421, 0.7793], ["N", "2i", 0.0542, 0.3661, 0.1738], ["I", "2i", 0.4864, 0.0971, 0.1707]], "relaxed_in": "r²SCAN+rVV10", "starting_structure": "a measured one from the Crystallography Open Database"}, "ground_state": {"method": "r²SCAN+rVV10", "program": "our DFT code", "energy_above_hull_meV_per_atom": 271, "magnetic_order": "none"}, "run_times": {"this_property": ["Our DFT code, r²SCAN+rVV10 single point with density of states (58 atoms, 48 k-points, 320-point k-mesh for the density of states): 2.1 min on 16 vCPUs (AMD EPYC)."]}}